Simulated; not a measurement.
{"step": "CO2* → CO* + O*", "covered_by": "CO*, 6 in the cell, or 5.9 a nm²", "face": "Ru(0001)", "about": "Part of a network of reactions for the thermal atomic layer deposition of Ru on itself. The slab was cut from the crystal at rev-vdW-DF2's lattice (a = 2.711, c = 4.276 Å), and is 6.4 Å thick, with its lowest 50% of atoms held. In rev-vdW-DF2's tests of this slab with Cl, CO and an adatom, a finer k-mesh than the energies' moved an energy of adsorption by up to 0.01 eV (0.5%), a wider cell (where the site was the same) by 0.01 eV (0.6%), and more held layers by 0.07 eV (3.3%), where the percentages are of those energies' mean size.", "method": "Plane-wave PAW DFT in our DFT code. rev-vdW-DF2 made the structures and vibrations, from starts that learned potentials proposed, and r²SCAN+rVV10, optB88-vdW and RPBE are single points on those structures. optB88-vdW is close kin to rev-vdW-DF2, so their agreement shows little. RPBE has no dispersion, so it binds large fragments too weakly, to the slab and to each other. A star marks what is adsorbed. Energies are electronic, with no zero-point energy unless they say so. PET-MAD ran with D3 dispersion. The slab is Ru64, with its lowest 32 atoms held, in a cell of 1.02 nm² by 22.5 Å, with a dipole correction. Its k-mesh is 2×2 shifted for structures and 3×3 shifted for energies, which are extrapolated from a Gaussian smearing of 0.2 eV. Each energy had a search for lower electronic states. rev-vdW-DF2's also tested for a magnet, and the other methods have spin only where it found one. In a bond or a structure the slab's atoms are marked (s) and the layer's (l), and z is from the slab's highest atom under the layer alone. Atoms count as bonded within 1.22 times the sum of their covalent radii plus 0.1 Å, and hollows of different stacking aren't told apart. Wavenumbers are with the slab held still, so by the reduced mass the stretch of a bond to one of its atoms is too low, by up to about half where that atom is much the lighter. The layer is held still too, so the stretch of a heavy atom's bond to one of its light atoms can be several times too low. The layer's copies are spectators, and whatever the equation names is added to them. Every structure has that same count, which stay whole on the slab but are arranged anew, and its energy is taken against the layer alone, as its own search arranged it, which needn't be the lowest way. What is added can squeeze the spectators into the rest of a small cell, which can cost more than on a wide face at this coverage. Only a metal atom that is added, bare or in a complex, may bond to spectators, and not if one of its ligands is their like. Any other bond to one counts as another species, and so as another step. Whether such a layer would form, or last at a process's temperature, isn't tested here. Each reactant and product is at its lowest found, in a cell of its own with the whole layer.", "the_layer_alone_in_rev-vdW-DF2": {"copies_by_their_bonds": {"C to 1 Ru": 6}}, "search": "The learned potential PET-MAD began 18 scans and 40 guesses with the bonds half made, tried tops in 112 further arrangements of the spectators, and refined the lowest. DFT tried 3 of its lowest paths, and a lower one may exist. Moves between sites, of the spectators too, are taken to be faster than the step.", "known_errors": ["Against 15 barriers of small molecules on Ru, Rh, Ir and NiAl, derived from measurements (three are those of functionals that match molecular beams, one of them RPBE), the mean absolute error was 0.41 eV (46% of the mean size) in rev-vdW-DF2, 0.50 (55%) in r²SCAN+rVV10, 0.35 (39%) in optB88-vdW and 0.16 (18%) in RPBE. On average rev-vdW-DF2 put the 7 from the gas 0.56 eV (77%) too low, the 5 splittings on the surface 0.29 eV (31%) too low and the 3 recombinations 0.28 eV (22%) too high. In rev-vdW-DF2, 29 differences between them of over 0.2 eV (0.87 on average) were 58% off, and 86% had the right sign. So rev-vdW-DF2 missed our pass mark (0.2 eV and 25%, with differences under 50% off and 85% right in sign). RPBE met it. Trends between faces are barely tested. No measured case had a halogen, a precursor or a large ligand, or was on Mo or a silicide.", "That check is of clean faces. Among spectators only two values were checked, water's binding among O on Ru and CO's barrier to burning among O on Rh (with 0.44 of a layer, against the measured 0.5), and the mean absolute error was 0.18 eV (20% of the mean size) in rev-vdW-DF2, 0.33 (37%) in r²SCAN+rVV10, 0.18 (21%) in optB88-vdW and 0.27 (30%) in RPBE. These are too few for a pass.", "A lower arrangement may exist. A fragment that is no step's reactant has seldom had such a start.", "Of 161 random states and tops on covered faces, a search twice as long from another seed found one lower by over 0.1 eV for 29 (18%), by 1.12 eV at most, and only a higher one for 25. It found one for 1 of the 2 that had none.", "In 14 random cases with no spin in the narrower cells, VASP's r²SCAN+rVV10 gave the saddles' heights over their two ends within 0.008 eV of this program's on average (1.0% of their mean size), and 0.04 eV at worst."], "outcome": "The top is a saddle that was converged on DFT's forces, with a negative curvature along its mode. DFT relaxations from its two sides gave the structures before and after it. Those could stop at 0.05 eV/Å, so either may be a shelf and no true minimum.", "top_above_the_reactants_eV": {"covered": {"rev-vdW-DF2": 0.27, "r²SCAN+rVV10": 0.42, "optB88-vdW": 0.23, "RPBE": 0.17, "range": "0.25 eV, 92% of their mean size (0.19 eV without RPBE)"}, "clean": {"rev-vdW-DF2": 0.28, "r²SCAN+rVV10": 0.4, "optB88-vdW": 0.23, "RPBE": 0.18}}, "top_above_the_free_molecule_eV": {"covered": {"rev-vdW-DF2": -0.09, "r²SCAN+rVV10": -0.2, "optB88-vdW": -0.09, "RPBE": 0.9, "range": "1.10 eV, 344% of their mean size (0.11 eV without RPBE)", "signs": "differ, but only by RPBE's"}, "clean": {"rev-vdW-DF2": -0.22, "r²SCAN+rVV10": -0.34, "optB88-vdW": -0.23, "RPBE": 0.55}}, "top_above_the_products_eV": {"covered": {"rev-vdW-DF2": 1.53, "r²SCAN+rVV10": 1.65, "optB88-vdW": 1.54, "RPBE": 1.56, "range": "0.12 eV, 8% of their mean size (0.12 eV without RPBE)"}, "clean": {"rev-vdW-DF2": 1.67, "r²SCAN+rVV10": 1.85, "optB88-vdW": 1.68, "RPBE": 1.68}}, "reaction_energy_eV": {"covered": {"rev-vdW-DF2": -1.25, "r²SCAN+rVV10": -1.23, "optB88-vdW": -1.31, "RPBE": -1.39, "range": "0.16 eV, 12% of their mean size (0.08 eV without RPBE)", "signs": "agree"}, "clean": {"rev-vdW-DF2": -1.39, "r²SCAN+rVV10": -1.45, "optB88-vdW": -1.46, "RPBE": -1.5}}, "rise_of_the_top_from_the_clean_face_eV": {"rev-vdW-DF2": 0.13, "r²SCAN+rVV10": 0.15, "optB88-vdW": 0.13, "RPBE": 0.36, "range": "0.23 eV, 119% of their mean size (0.02 eV without RPBE)", "signs": "agree"}, "rates": {"about": "By transition-state theory, at kT/h over the highest in free energy of the top and the two sides, with no tunnelling, diffusion or count of equivalent paths. Where two fragments meet, a constant is per site, and is to be multiplied by both coverages. The adsorbate's atoms vibrate harmonically on a rigid slab, with imaginary modes and those under 50 cm⁻¹ raised to that, which understates the entropy of what is loosely bound. They leave out the layer's own vibrations and the entropy of its arrangements.", "°C": [200, 300, 400], "forward": {"rev-vdW-DF2_zero_point_change_to_the_top_eV": -0.04, "rev-vdW-DF2_prefactor_over_the_top_at_300_°C_per_s": "1.8e+13", "log10_rate_constant_per_s": {"rev-vdW-DF2": [10.7, 11.2, 11.5], "r²SCAN+rVV10": [9.1, 9.9, 10.4], "optB88-vdW": [11.1, 11.6, 11.9], "RPBE": [11.8, 12.1, 12.3], "range": [2.7, 2.2, 1.9], "range_without_RPBE": [2.0, 1.7, 1.5]}}, "backward": {"rev-vdW-DF2_zero_point_change_to_the_top_eV": -0.03, "rev-vdW-DF2_prefactor_over_the_top_at_300_°C_per_s": "3.6e+12", "log10_rate_constant_per_s": {"rev-vdW-DF2": [-3.4, -0.6, 1.4], "r²SCAN+rVV10": [-4.8, -1.7, 0.4], "optB88-vdW": [-3.6, -0.7, 1.3], "RPBE": [-3.7, -0.9, 1.2], "range": [1.4, 1.1, 1.0], "range_without_RPBE": [1.4, 1.1, 1.0]}}, "from_the_gas": {"about": "Of an ideal gas that is trapped at every collision, and then either leaves or takes this step, on 15 sites a nm². It assumes a free way to where the path begins, which may be a ready hole in the layer, so the real chance may be orders of magnitude lower.", "collisions_per_site_and_s_at_10_Pa": [12000.0, 11000.0, 10000.0], "log10_chance_per_collision_if_the_way_in_is_free": {"rev-vdW-DF2": [-1.7, -1.9, -1.9], "r²SCAN+rVV10": [-0.7, -1.0, -1.2], "optB88-vdW": [-1.7, -1.9, -1.9], "RPBE": [-12.3, -10.6, -9.4], "range": [11.6, 9.6, 8.2], "range_without_RPBE": [1.0, 0.9, 0.7]}}}, "in_rev-vdW-DF2": {"apart": {"CO2*": "O to 1 Ru (×2); C to 3 Ru", "CO*": "C to 1 Ru", "O*": "O to 3 Ru"}, "along_the_path": {"before": {"eV_against_the_top_on_the_structures_mesh": -0.2, "parting_O1–C2_Å": 1.36, "bonded": "O to 2 Ru; C to 1 Ru"}, "top": {"eV_against_the_top_on_the_structures_mesh": 0.0, "parting_O1–C2_Å": 1.71, "bonded": "O to 2 Ru; C to 1 Ru"}, "after": {"eV_against_the_top_on_the_structures_mesh": -1.12, "parting_O1–C2_Å": 2.96, "bonded": "O to 3 Ru; C to 1 Ru"}}, "at_the_top": {"bonds_to_the_slab_Å": {"O1–Ru(s)": [2.06, 2.07], "C2–Ru(s)": [2.05]}, "own_bonds_Å": {"O1–C2": 1.71, "C2–O3": 1.17}, "bader_charge_e": -0.85, "bader_charges_e": {"O1": -0.8, "C2": 1.03, "O3": -1.08}, "work_function_eV": {"the_layer_alone": 6.17, "with_it": 6.42}, "wavenumbers_cm-1": "435i 60 148 259 269 407 432 604 1838", "to_the_nearest_spectators_Å": ["C2–C(l) 3.22", "O1–C(l) 3.26", "C2–C(l) 3.35"], "structure_Å": "O1 0.00 0.00 1.48; C2 1.52 -0.71 1.80; O3 1.81 -0.73 2.93; Ru(s) -0.52 -1.21 -0.10; Ru(s) 0.80 1.05 -0.12; Ru(s) 2.18 -1.25 -0.07; C(l) 0.73 -3.83 1.87; C(l) -2.90 -1.45 1.85; C(l) 4.77 -1.52 1.86"}}, "notes": ["In RPBE the reactant lies above the free molecule at this structure, so barriers and rates from that state mean little there."], "doubts": ["The barrier to getting through the layer from the gas has no estimate here, and may be what limits this step."], "run_times": ["a search for a fragment's layers with the learned potential PET-MAD (104 atoms): 2,716 s on 16 vCPUs (AMD EPYC).", "anneals by molecular dynamics, and relaxations with a learned potential, and not DFT (76 atoms): 101 s on one shared H100.", "relaxations with a learned potential, and not DFT (76 atoms): 2 s on one shared H100.", "rev-vdW-DF2 relaxation of a slab in our DFT code, 4 runs (76 atoms): 64 to 133 s each on 16 vCPUs (AMD EPYC).", "rev-vdW-DF2 single point on a slab in our DFT code, with a search for lower electronic states, 3 runs (76 to 79 atoms): 46 to 575 s each on 16 vCPUs (AMD EPYC).", "a search for a fragment's poses with the learned potential PET-MAD (67 atoms): 136 s on 16 vCPUs (AMD EPYC).", "a search for a step's saddles with the learned potential PET-MAD, 2 runs (67 to 79 atoms): 309 to 808 s each on 16 vCPUs (AMD EPYC).", "a search for a fragment's poses among spectators with the learned potential PET-MAD (79 atoms): 363 s on 16 vCPUs (Intel Xeon).", "rev-vdW-DF2 search for a saddle and its ends in our DFT code, with the learned potential PET-MAD choosing the steps (79 atoms): 799 s on 16 vCPUs (AMD EPYC).", "r²SCAN+rVV10 single point on a slab in our DFT code, with a search for lower electronic states, 2 runs (76 to 79 atoms): 111 to 230 s each on 16 vCPUs (AMD EPYC).", "optB88-vdW single point on a slab in our DFT code, with a search for lower electronic states, 2 runs (76 to 79 atoms): 48 to 84 s each on 16 vCPUs (AMD EPYC, Intel Xeon).", "RPBE single point on a slab in our DFT code, with a search for lower electronic states, 2 runs (76 to 79 atoms): 41 to 53 s each on 16 vCPUs (AMD EPYC, Intel Xeon).", "rev-vdW-DF2 force constants of an adsorbate by finite differences in our DFT code (79 atoms): 294 s on 16 vCPUs (AMD EPYC)."]}